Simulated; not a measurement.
{"formula": "InAs", "space_group": "F-43m", "property": "relaxed structure and ground state", "method": {"name": "r²SCAN+D3", "program": "dft", "in_general": "The crystal is relaxed with density functional theory in a plane-wave PAW code, using r²SCAN+D3, with spin. That is r²SCAN, a meta-GGA functional, with the D3(BJ) correction for dispersion forces. DFT starts from a learned potential's guess (PET-MAD or PET-OMat) where that lies near the starting structure, and from the starting structure too where the guess goes far. A few collinear magnetic orders are tried wherever a moment survives, and the relaxation keeps the starting symmetry unless such an order lowers it. All this is at 0 K, for perfectly ordered crystals, without zero-point energy, spin–orbit coupling or a Hubbard U. D3 adds an attraction between pairs of atoms, whose strength goes by their elements and their numbers of neighbours. It is used with Becke–Johnson damping and without its three-body term. D4 has one, but its pair terms differ too, since they depend on charges and have other fitted numbers. In the binding between layers, chains or molecules, that difference outweighed the triples in about half of 38 crystals that we compared. For some elements the pairs' strength can change abruptly with the number of neighbours, which put steps of up to 75 meV per atom in the energies of their measured crystals as we scaled the cells. Such steps turned up with Cr, Mn, Fe, Co, Ni, Ge, Mo, Tc, Ru, Pd, In, Sn, W, Re, Tl and Pb, though seldom with some of them."}, "notes": ["The dispersion term of r²SCAN+D3 can change abruptly with an atom's number of neighbours. As we scaled measured crystals' cells, this put steps of up to 5 meV per atom in the energies of some with In. We didn't check this crystal or its elements' references for such a step. One could make its cell and energy wrong."], "values": {"volume_Å3_per_atom": 28.09, "density_g_per_cm3": 5.61, "formation_energy_eV_per_atom": -0.371, "band_gap_eV": 0.16, "least_direct_gap_eV": 0.16, "magnetic_order": "none"}, "structure": {"cell": {"a": 6.08}, "sites": [["In", "4a", 0, 0, 0], ["As", "4c", 0.25, 0.25, 0.25]], "relaxed_in": "r²SCAN+D3", "starting_structure": "a measured one from the Crystallography Open Database", "before_relaxation": {"space_group": "F-43m", "cell": {"a": 6.048}, "sites": [["In", "4a", 0, 0, 0], ["As", "4c", 0.25, 0.25, 0.25]]}}, "measured": ["Measured at an unlisted temperature: a = 6.048 Å (Iandelli, Gazzetta Chimica Italiana 71, 58, 1941; COD 1537448). Cells that old were often given in kX units, and so may be 0.2% too short. The relaxed volume is 1.6% larger."], "notes_on_the_results": {"notes": ["Relaxed InAs: space group F-43m, 2 atoms in the primitive cell, 28.09 Å³ per atom, 5.61 g/cm³", "Neighbours: In has 4 As at 2.63 Å [InAs₄ tetrahedron]. As has 4 In at 2.63 Å.", "Formation energy: −0.371 eV per atom, from fcc In (space group Fm-3m, not its usual form) and grey As (space group R-3m).", "Magnetism: no moments survive from a start with parallel spins.", "Band gap (r²SCAN+D3): 0.16 eV, direct, at Γ."]}, "run_times": {"this_calculation": ["The learned potential PET-MAD, first guess at the structure, which DFT may not use (2 atoms): 10 s on 4 vCPUs (AMD EPYC).", "r²SCAN+D3 single point, 4 runs (2 atoms): from 2 s (9×9×9 k-mesh) to 6 s (6×6×6 k-mesh, spin-polarised, light settings) on 4 vCPUs (Intel Xeon), summing to 15 s.", "r²SCAN+D3 relaxation (2 atoms, 12×12×12 k-mesh, 4 steps): 51 s on 4 vCPUs (Intel Xeon).", "r²SCAN+D3 single point with band energies, 3 runs (2 atoms, 7×7×7 k-mesh): from 2 s (bands at 2 k-points) to 7 s (bands at 83 k-points) on 4 vCPUs (Intel Xeon), summing to 13 s.", "s-dftd3, D3 dispersion energies at several volumes (2 atoms): 1 s on 4 vCPUs (AMD EPYC).", "Together these used 6.0 vCPU-minutes."]}}